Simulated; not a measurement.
{"formula": "HfGeTe", "space_group": "P4/nmm", "property": "electric field gradients and quadrupole couplings", "method": {"name": "r²SCAN+rVV10", "program": "dft", "known_error": "In our tests on 74 crystals, 83 quadrupole couplings of various elements lay typically 10% from the measured ones, and within 25% four times in five, though small ones can be far off."}, "notes": ["The gradients are for atoms at rest. Vzz is the tensor's principal value of largest size. A coupling is the size of eQVzz/h, for the isotope's tabulated quadrupole moment Q (Stone, IAEA, INDC(NDS)-0833, 2021).", "Spin–orbit coupling is left out, which can move the gradients at and beside Hf and Te. In our tests it moved some heavy elements' by next to nothing, and Bi's in Bi₂Se₃ by over half."], "caution": "Some of these results are doubtful; see the notes after them.", "values": {"sites": {"Hf": {"Vzz_1e21_V_per_m2": 4.44, "asymmetry": 0.0, "isotope": "177Hf", "quadrupole_coupling_size_MHz": 362, "highest_NQR_line_MHz": 77.5}, "Ge": {"Vzz_1e21_V_per_m2": -16.5, "asymmetry": 0.0, "Vzz_axis": "along c", "isotope": "73Ge", "quadrupole_coupling_size_MHz": 78.4, "highest_NQR_line_MHz": 13.1}, "Te": {"Vzz_1e21_V_per_m2": -4.92, "asymmetry": 0.0}}}, "structure": {"origin_choice": 2, "cell": {"a": 3.721, "c": 9.908}, "sites": [["Hf", "2c", 0.25, 0.25, 0.214], ["Ge", "2a", 0.75, 0.25, 0], ["Te", "2c", 0.25, 0.25, 0.6526]], "relaxed_in": "r²SCAN+rVV10", "starting_structure": "a calculated one from the Materials Project"}, "ground_state": {"method": "r²SCAN+rVV10", "program": "dft", "energy_above_hull_meV_per_atom": 0, "magnetic_order": "none"}, "notes_on_the_results": {"notes": ["By Löwdin's projections, Ge's p orbital along the axis of Vzz holds 1.20 electrons, and the two across it 0.83 each on average. These counts move charge from anions to cations, so they compare only between sites with like neighbours, and to about 0.03 electron. In our tests such counts followed large changes of a gradient, but not always those of about 10%.", "At Hf and Te, a coarser mesh of k-points may change the gradient by up to a quarter, or by 0.04 × 10²¹ V/m² where it is small."]}, "run_times": {"this_property": ["r²SCAN+rVV10 single point with electric field gradients (6 atoms, 2,890 k-points): 16 s on 16 vCPUs (AMD EPYC).", "r²SCAN+rVV10 single point with electric field gradients (6 atoms, 1,352 k-points): 27 s on 4 vCPUs (AMD EPYC).", "r²SCAN+rVV10 single point (6 atoms, 845 k-points): 24 s on 4 vCPUs (AMD EPYC).", "Together these used 7.7 vCPU-minutes."]}}